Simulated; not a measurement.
{"formula": "ScPdSb", "space_group": "F-43m", "property": "surface energy and band edges", "of": {"face": "(1 1 1)", "terminations": ["Sb, with Pd at 0.92 Å beneath it as cut", "Sc, with Pd at 0.92 Å beneath it as cut"]}, "method": {"name": "r²SCAN on a slab, with HSE06 for the band edges that are marked so", "program": "dft", "known_error": "In our tests on ten faces, ionisation energies were on average 0.4 eV off in HSE06 and 0.8 in r²SCAN, and up to 1.1 and 1.7 too low (MgO), and seven faces' affinities 0.3 and 0.4 eV off on average, and up to 0.9 and 1.2; the surface energy is untested."}, "notes": ["The band edges given are the crystal's own.", "The surface stress is rough: in our test on one face of a metal, it went from 0.8 to 1.9 N/m with the mesh and the thickness.", "The cut breaks 17.2 Sc–Sb (3.17 Å), 5.7 Pd–Sb (2.75 Å) and 5.7 Sc–Pd (2.75 Å) bonds per nm², for the two new faces together.", "The slab's two sides differ, so its energy and stress are their means, and any pair of numbers is in the order of the terminations.", "The slab is bare and stoichiometric. A learned potential (PET-OMat) chose its cut and starting positions, from which r²SCAN relaxed it, with its middle held. A reconstruction may have been missed.", "The values leave out spin–orbit coupling."], "caution": "Some of these results are doubtful; see the notes after them.", "structure": {"cell": {"a": 6.342}, "sites": [["Sc", "4a", 0, 0, 0], ["Pd", "4c", 0.25, 0.25, 0.25], ["Sb", "4b", 0.5, 0.5, 0.5]], "relaxed_in": "r²SCAN", "starting_structure": "a calculated one from the Materials Project", "slab": {"atoms": 18, "thickness_A": 22.0, "surface_cell": {"a": 4.48, "b": 4.48, "gamma": 120.0}}}, "values": {"mean_surface_energy_J_per_m2": 1.61, "ionisation_energy_eV": [4.96, 3.33], "electron_affinity_eV": [4.63, 3.0], "ionisation_energy_hse06_eV": [4.94, 3.49], "electron_affinity_hse06_eV": [4.47, 3.02], "work_function_eV": [5.05, 3.42], "mean_tensile_surface_stress_averaged_over_directions_N_per_m": 0.1, "outer_atoms_move_out_from_slab_middle_A": [{"Sb": -0.2}, {"Sc": -0.13}]}, "ground_state": {"method": "r²SCAN", "program": "dft", "energy_above_hull_meV_per_atom": 0, "magnetic_order": "none"}, "notes_on_the_results": {"notes": ["The slab has no gap, because its faces have states of their own or charge passes between them. Moments or a larger reconstruction could open a gap and lower the energy.", "HSE06 was run on a mesh that is coarse for a slab with no gap, so its band edges are less sure.", "The remaining notes are on the crystal's structure and ground state.", "Without spin–orbit coupling, a narrow gap in r²SCAN of a compound of Sb, Te, Hg or Tl can be too wide as well as too narrow."]}, "run_times": {"this_property": ["The learned potential PET-OMat, first guess at the structure, which DFT may not use (3 atoms): 12 s on 4 vCPUs (Intel Xeon).", "The learned potential PET-OMat, screening and relaxations of candidate slabs, 3 runs (at most 128 atoms): from 20 s (1 face) to 58 s (8 faces) on 16 vCPUs (Intel Xeon), summing to 1.8 min.", "r²SCAN relaxation in a fixed cell, 10 runs (cell with vacuum): from 13 s (12 atoms, 81 k-points, 4 steps) to 67 s (42 atoms, 36 k-points, 3 steps) on 16 vCPUs (AMD EPYC), summing to 5.2 min.", "r²SCAN relaxation in a fixed cell (12 atoms, 25 k-points, cell with vacuum, 4 steps): 27 s on 4 vCPUs (AMD EPYC).", "r²SCAN single point, 14 runs: from 11 s (3 atoms, 539 k-points) to 76 s (21 atoms, 35 k-points, cell with vacuum) on 4 vCPUs (AMD EPYC), summing to 9.7 min.", "r²SCAN single point, 8 runs (cell with vacuum): from 24 s (18 atoms, 169 k-points) to 73 s (42 atoms, 81 k-points) on 16 vCPUs (AMD EPYC), summing to 5.6 min.", "r²SCAN single point with band energies, 2 runs (cell with vacuum): 56 s (30 atoms, 35 k-points, bands at 26 k-points) and 1.7 min (42 atoms, 81 k-points, bands at 16 k-points) on 16 vCPUs (AMD EPYC).", "r²SCAN single point with band energies, 2 runs (3 atoms, bands at 1 k-point): 6 s (6×6×6 k-mesh) and 6 s (7×7×7 k-mesh) on 4 vCPUs (AMD EPYC).", "HSE06 single point with band energies (3 atoms, 6×6×6 k-mesh, bands at 1 k-point): 21 s on 16 vCPUs (AMD EPYC).", "HSE06 single point, 3 runs (cell with vacuum): from 78 s (12 atoms, 25 k-points) to 4.2 min (15 atoms, 25 k-points) on 16 vCPUs (AMD EPYC), summing to 9.6 min.", "HSE06 single point (30 atoms, 16 k-points, cell with vacuum): 2.9 min on 16 vCPUs (AMD EPYC).", "Together these used 8.2 vCPU-hours.", "These runs were for 4 cuts of its faces together."]}}